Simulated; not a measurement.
{"material": "amorphous SiO₂/largely crystalline HfO₂ with an oxide layer of 50% Lu and 50% Y", "family": "dipole layers between amorphous silica and largely crystalline hafnia", "design": {"dopant": "Lu", "codopant": "Y", "share": 50}, "added_cations_1e14_per_cm2": {"Lu": 3.63, "Y": 3.63}, "method": "Learned potentials made this structure. NEP89 quenched the two films, and PET-MAD relaxed them, and then, with every mass set to 25 u, melted the middle of the stack at 5000 K, held it at 3200 K for 4.5 ps, cooled it to 1400 K in 9 ps and then to 100 K, and relaxed it. r²SCAN at 500 eV (PAW, Γ point, dipole correction) then relaxed it for up to 12 steps, towards 0.12 eV/Å. Atoms tagged 0 stayed where the potentials put them, and those tagged 2 moved as one body. The undoped stacks' and crystalline oxides' values were calculated beforehand in the DFT code, with the same PAW files. A threshold shift is the vacuum step of a blank, which is the same stack with a layer of HfO₂, less this stack's.", "check_against_measurements": "This method missed its check: for six elements, differences between mean shifts were 0.32 V off, where 0.25 was allowed and predicting no change gives 0.44. That supports a large change's direction, and not its size. The other quantities are unchecked. No measured shift was compared for Lu. Measured with Y alone, in other stacks: −0.14 V for 0.1 nm of its oxide, and −0.22 V for 0.7 nm (Zheng et al., IEEE Transactions on Electron Devices, 2022).", "limits": "There is no silicon channel, gate metal or fixed charge, and the layer was put at the interface by hand. The potentials have no explicit long-range electrostatics. PET-MAD's energies favour large dipoles more than r²SCAN's do, so it probably exaggerates differences between layers. The slab's free faces can set its gap. The melt's height is fixed by an assumed volume for each oxide, which the added thickness mostly repeats.", "note": "This is one small glass. Its step scatters from glass to glass by 0.6 to 1.2 V, depending on the layer, so only the mean of many is a prediction. A state's shares are as the DFT code divides it among the atoms, and another division would give other shares.", "zero_of_the_shifts": "The blank only adds HfO₂ to HfO₂, which should shift nothing, yet its vacuum step lies 0.26 ± 0.05 V from that of the stack with no layer, for an unknown cause. So the zero of these shifts is unsure by about that much, and those from the blank were mostly more negative than the measured ones.", "threshold_shift_of_all_cells_V": {"mean": -0.373, "standard_error": 0.077, "cells": 128, "mean_from_the_stack_with_no_layer": -0.108}, "r2SCAN": {"vacuum_step_hafnia_less_silica_eV": -0.968, "slab_gap_eV": 4.227, "highest_filled_state_shares": {"Si": 0.0, "O": 0.96, "Hf": 0.04, "Y": 0.0, "Lu": 0.0}, "lowest_empty_state_shares": {"Si": 0.01, "O": 0.47, "Hf": 0.43, "Y": 0.01, "Lu": 0.09}, "threshold_shift_V": -0.885, "largest_force_left_eV_per_angstrom": 0.119, "dopants": {"Lu": {"effective_coordination_number": 4.17, "oxygen_bond_angstrom": 2.134, "share_of_its_oxygens_on_Si": 0.38, "share_of_its_oxygens_on_Hf": 0.56}, "Y": {"effective_coordination_number": 5.39, "oxygen_bond_angstrom": 2.277, "share_of_its_oxygens_on_Si": 0.3, "share_of_its_oxygens_on_Hf": 0.7}}, "Si_O_Si_bridges": 42, "oxygens_on_one_Si": 12, "O_O_bonds": 0}, "structure_from_the_learned_potentials": {"cell_angstrom": [10.5, 10.5, 29.0], "elements": "Si Si Si O O O O O Si O O O O O O O O O Si O Si O O O Si O O O O O Si O Si O O Si Si O Si Si Si O O O Si O O O Si O O Si O Si Si O O O O O O O O Si O O O Si Si O Si Si Hf O O Hf Hf O Hf O O O O O O Hf O Hf O Hf Hf O O Hf Hf O O O O Hf O O Hf O O O O Hf Hf Hf O Hf O O O O O Hf O O O O O Hf O Hf Hf O Hf O O O Hf O Hf O O O O O Hf O O O O Y Lu O Y Lu O O Y O O Y O O O Lu O Lu O O", "tags": "10100011001001011011010010101011010110001111011001101101000110010101100012212221222112122222121212221112112111221111212111212122111122222121112111111111111111111111", "positions_angstrom": [[0.978, 10.272, 11.306], [5.356, 6.507, 5.769], [5.456, 1.73, 9.09], [4.18, 5.397, 5.608], [1.628, 4.806, 5.537], [1.114, 8.47, 7.703], [4.738, 2.702, 10.088], [9.173, 6.824, 11.996], [8.049, 5.33, 5.981], [6.78, 2.412, 8.434], [9.203, 1.332, 9.932], [6.089, 2.103, 5.917], [2.906, 4.525, 7.833], [2.938, 7.737, 16.571], [0.042, 10.028, 5.905], [8.282, 1.164, 14.597], [4.73, 8.9, 14.575], [6.75, 5.894, 5.176], [2.85, 5.572, 9.098], [1.908, 10.368, 12.589], [1.043, 8.726, 6.111], [5.643, 8.119, 9.623], [2.514, 9.02, 5.552], [9.442, 9.755, 8.237], [0.208, 1.771, 9.403], [4.476, 9.098, 7.455], [1.392, 5.682, 9.854], [7.927, 3.803, 6.49], [7.723, 9.522, 10.629], [8.487, 1.21, 6.686], [0.193, 4.693, 10.358], [7.583, 1.176, 12.05], [0.017, 8.71, 8.861], [2.942, 9.455, 20.135], [3.513, 2.834, 5.896], [8.571, 0.355, 11.075], [7.786, 4.811, 15.158], [0.571, 7.324, 5.451], [4.574, 1.642, 6.269], [4.758, 7.742, 8.289], [5.801, 8.677, 13.368], [0.539, 3.296, 9.661], [5.704, 0.318, 9.804], [5.292, 9.33, 11.919], [0.358, 5.767, 5.89], [1.298, 1.012, 10.316], [0.784, 9.042, 10.257], [5.62, 6.753, 7.352], [9.351, 6.058, 8.416], [3.861, 5.12, 10.266], [9.208, 5.047, 9.673], [4.083, 9.208, 5.875], [0.892, 7.555, 17.993], [4.557, 3.911, 11.159], [9.804, 0.37, 7.109], [9.588, 7.45, 9.151], [4.896, 7.964, 5.15], [0.142, 5.61, 7.511], [4.504, 1.344, 7.873], [6.128, 7.147, 13.138], [5.678, 1.172, 14.001], [0.369, 1.413, 7.813], [4.37, 0.25, 5.451], [7.153, 0.665, 13.548], [9.456, 5.36, 5.154], [8.346, 5.134, 13.632], [3.315, 7.041, 8.456], [9.812, 5.743, 12.967], [6.077, 9.445, 10.499], [8.207, 6.273, 7.302], [3.06, 4.377, 6.209], [7.349, 2.369, 6.898], [4.821, 4.786, 15.18], [9.96, 5.211, 23.794], [6.463, 8.018, 23.849], [8.126, 8.062, 19.79], [1.213, 9.169, 23.418], [9.962, 10.461, 23.795], [8.21, 3.919, 23.423], [0.744, 5.042, 18.734], [1.212, 7.7, 22.028], [1.21, 5.175, 21.836], [2.96, 5.212, 23.789], [2.871, 6.967, 19.951], [10.409, 0.143, 16.474], [2.962, 1.336, 22.319], [8.221, 6.826, 18.16], [8.214, 9.168, 23.422], [6.458, 2.769, 23.85], [6.461, 1.332, 22.325], [1.211, 3.92, 23.417], [8.209, 2.448, 22.036], [3.072, 1.864, 20.214], [2.962, 6.586, 22.319], [6.306, 6.032, 17.999], [4.72, 10.425, 21.837], [6.535, 9.341, 20.102], [2.962, 8.022, 23.845], [4.717, 5.176, 21.838], [4.712, 3.919, 23.42], [6.749, 5.888, 15.898], [5.124, 7.707, 18.045], [1.263, 8.321, 19.908], [8.212, 7.698, 22.033], [8.619, 9.807, 18.831], [4.426, 5.389, 17.038], [8.211, 5.172, 21.839], [4.942, 3.095, 19.615], [4.596, 9.114, 16.573], [1.303, 9.16, 16.732], [4.714, 7.7, 22.031], [9.959, 1.333, 22.322], [3.254, 4.266, 19.124], [6.308, 1.648, 20.231], [0.236, 6.057, 14.2], [10.143, 1.753, 20.085], [8.211, 10.423, 21.84], [2.87, 0.554, 18.753], [6.461, 5.21, 23.796], [8.01, 1.621, 17.764], [7.18, 9.529, 13.621], [1.439, 2.039, 17.977], [1.21, 10.425, 21.835], [6.641, 0.375, 18.733], [9.965, 8.021, 23.845], [4.751, 8.469, 19.945], [4.715, 9.169, 23.42], [1.209, 2.448, 22.028], [9.812, 0.88, 18.321], [4.662, 10.06, 18.615], [5.007, 1.968, 17.989], [9.97, 7.456, 20.313], [6.463, 6.583, 22.323], [4.712, 2.45, 22.03], [9.961, 6.584, 22.321], [6.462, 10.459, 23.798], [2.963, 10.462, 23.788], [6.382, 6.867, 20.119], [2.96, 2.772, 23.843], [1.671, 5.238, 16.346], [2.64, 5.876, 18.074], [1.011, 10.017, 18.743], [9.962, 2.771, 23.847], [1.439, 1.853, 14.539], [2.956, 10.379, 16.716], [6.522, 1.842, 16.059], [1.927, 3.047, 16.15], [6.276, 4.343, 18.914], [10.469, 0.286, 14.284], [7.206, 6.062, 11.857], [3.645, 3.253, 12.316], [3.71, 5.816, 14.058], [3.422, 1.557, 13.485], [8.962, 4.455, 16.174], [9.916, 10.439, 11.965], [1.268, 3.337, 19.907], [6.62, 3.701, 14.882], [6.264, 10.241, 16.706], [3.889, 3.004, 15.357], [2.077, 6.821, 14.744], [5.976, 4.45, 11.645], [10.036, 5.868, 17.311], [0.926, 8.77, 14.866], [0.012, 4.613, 11.962]]}, "structure_after_r2SCAN": {"cell_angstrom": [10.5, 10.5, 29.0], "elements": "Si Si Si O O O O O Si O O O O O O O O O Si O Si O O O Si O O O O O Si O Si O O Si Si O Si Si Si O O O Si O O O Si O O Si O Si Si O O O O O O O O Si O O O Si Si O Si Si Hf O O Hf Hf O Hf O O O O O O Hf O Hf O Hf Hf O O Hf Hf O O O O Hf O O Hf O O O O Hf Hf Hf O Hf O O O O O Hf O O O O O Hf O Hf Hf O Hf O O O Hf O Hf O O O O O Hf O O O O Y Lu O Y Lu O O Y O O Y O O O Lu O Lu O O", "tags": "10100011001001011011010010101011010110001111011001101101000110010101100012212221222112122222121212221112112111221111212111212122111122222121112111111111111111111111", "positions_angstrom": [[1.028, 10.291, 11.279], [5.356, 6.507, 5.769], [5.458, 1.731, 9.09], [4.18, 5.397, 5.608], [1.628, 4.806, 5.537], [1.114, 8.47, 7.703], [4.754, 2.727, 10.076], [9.468, 6.869, 11.971], [8.049, 5.33, 5.981], [6.78, 2.412, 8.434], [9.238, 1.365, 9.922], [6.089, 2.103, 5.917], [2.906, 4.525, 7.833], [3.223, 7.806, 16.543], [0.042, 10.028, 5.905], [8.474, 1.189, 14.557], [5.01, 8.804, 14.563], [6.75, 5.894, 5.176], [2.873, 5.574, 9.094], [1.977, 10.411, 12.547], [1.043, 8.726, 6.111], [5.658, 8.144, 9.602], [2.514, 9.02, 5.552], [9.442, 9.755, 8.237], [0.236, 1.792, 9.388], [4.476, 9.098, 7.455], [1.415, 5.709, 9.839], [7.927, 3.803, 6.49], [7.778, 9.556, 10.582], [8.487, 1.21, 6.686], [0.242, 4.7, 10.343], [7.642, 1.206, 12.034], [0.017, 8.71, 8.861], [3.264, 9.544, 20.078], [3.513, 2.834, 5.896], [8.625, 0.38, 11.064], [8.057, 4.867, 15.133], [0.571, 7.324, 5.451], [4.574, 1.642, 6.269], [4.758, 7.742, 8.289], [6.034, 8.654, 13.314], [0.567, 3.325, 9.602], [5.703, 0.328, 9.82], [5.412, 9.339, 11.932], [0.358, 5.767, 5.89], [1.333, 1.03, 10.282], [0.808, 9.056, 10.238], [5.62, 6.753, 7.352], [9.351, 6.058, 8.416], [3.895, 5.143, 10.255], [9.222, 5.066, 9.702], [4.083, 9.208, 5.875], [1.175, 7.643, 17.947], [4.671, 3.97, 11.124], [9.804, 0.37, 7.109], [9.579, 7.453, 9.147], [4.896, 7.964, 5.15], [0.142, 5.61, 7.511], [4.504, 1.344, 7.873], [6.437, 7.161, 12.978], [5.847, 1.186, 14.05], [0.369, 1.413, 7.813], [4.37, 0.25, 5.451], [7.312, 0.687, 13.554], [9.456, 5.36, 5.154], [8.596, 5.188, 13.606], [3.315, 7.041, 8.456], [10.06, 5.772, 12.946], [6.132, 9.454, 10.481], [8.207, 6.273, 7.302], [3.06, 4.377, 6.209], [7.349, 2.369, 6.898], [5.085, 4.842, 15.142], [10.294, 5.283, 23.735], [6.797, 8.09, 23.79], [8.455, 8.115, 19.747], [1.547, 9.241, 23.359], [10.296, 10.533, 23.736], [8.544, 3.99, 23.364], [1.062, 5.087, 18.652], [1.546, 7.771, 21.969], [1.544, 5.247, 21.777], [3.294, 5.283, 23.731], [3.185, 7.055, 19.88], [10.698, 0.221, 16.433], [3.296, 1.407, 22.261], [8.534, 6.904, 18.103], [8.548, 9.24, 23.364], [6.792, 2.84, 23.791], [6.795, 1.404, 22.266], [1.545, 3.991, 23.359], [8.543, 2.52, 21.977], [3.394, 1.937, 20.162], [3.296, 6.657, 22.261], [6.623, 6.098, 17.955], [5.054, 10.496, 21.778], [6.861, 9.386, 20.066], [3.296, 8.093, 23.786], [5.051, 5.247, 21.779], [5.046, 3.991, 23.361], [7.048, 5.971, 15.853], [5.427, 7.755, 18.004], [1.583, 8.416, 19.858], [8.546, 7.77, 21.975], [8.952, 9.875, 18.811], [4.725, 5.474, 16.983], [8.545, 5.244, 21.781], [5.246, 3.158, 19.571], [4.904, 9.154, 16.543], [1.613, 9.247, 16.687], [5.048, 7.771, 21.973], [10.293, 1.405, 22.264], [3.581, 4.355, 19.083], [6.633, 1.719, 20.166], [0.545, 6.067, 14.135], [10.466, 1.824, 20.038], [8.545, 10.495, 21.781], [3.219, 0.641, 18.683], [6.795, 5.281, 23.738], [8.31, 1.682, 17.722], [7.375, 9.553, 13.582], [1.756, 2.118, 17.925], [1.544, 10.496, 21.777], [6.975, 0.411, 18.707], [10.299, 8.092, 23.787], [5.061, 8.538, 19.9], [5.049, 9.241, 23.362], [1.543, 2.52, 21.97], [10.119, 0.952, 18.28], [4.994, 10.111, 18.577], [5.238, 2.016, 17.959], [10.301, 7.524, 20.258], [6.797, 6.654, 22.265], [5.046, 2.522, 21.972], [10.295, 6.656, 22.263], [6.796, 10.531, 23.74], [3.297, 10.534, 23.73], [6.713, 6.914, 20.061], [3.294, 2.843, 23.785], [1.966, 5.358, 16.278], [2.957, 5.957, 18.023], [1.338, 10.107, 18.688], [10.296, 2.842, 23.788], [1.663, 1.902, 14.515], [3.288, 10.442, 16.646], [6.75, 1.903, 16.071], [2.139, 3.152, 16.093], [6.573, 4.383, 18.812], [10.674, 0.332, 14.255], [7.506, 6.023, 11.724], [3.834, 3.341, 12.35], [4.016, 5.878, 13.994], [3.614, 1.624, 13.479], [9.257, 4.518, 16.125], [9.976, 10.471, 11.944], [1.596, 3.404, 19.848], [6.889, 3.754, 14.869], [6.564, 10.294, 16.673], [4.103, 3.091, 15.326], [2.381, 6.899, 14.681], [6.128, 4.516, 11.487], [10.352, 5.95, 17.253], [1.178, 8.822, 14.845], [0.117, 4.559, 11.942]]}, "run_times": ["melt and quench of 2 cells with the learned potential PET-MAD, 64 runs (164 atoms): 2,047 to 5,212 s each on 4 vCPUs (AMD EPYC, Intel Xeon).", "r²SCAN relaxation, 128 runs (164 atoms): 135 to 1,045 s each on 16 vCPUs (AMD EPYC, Intel Xeon).", "HSE06 single point, 4 runs (164 atoms): 810 to 1,024 s each on 16 vCPUs (Intel Xeon)."]}